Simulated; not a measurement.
{"title": "A matched pair for the selective deposition of Mo: Mo(CO)₆, with IMe as the inhibitor, on W(110) and on Si₃N₄", "precursor": "Mo(CO)₆ [hexacarbonylmolybdenum]", "inhibitor": "IMe [1,3-dimethylimidazol-2-ylidene]", "co-reactant": "H₂ [hydrogen]", "series": ["Selective deposition: each precursor, after IMe [1,3-dimethylimidazol-2-ylidene], on two surfaces. The first is bare W(110), and the second is amorphous Si₃N₄ with 4.3 NH₂ and 4.3 NH per nm²", "Selective deposition: Mo(CO)₆ [hexacarbonylmolybdenum], after each inhibitor, on two surfaces. The first is bare W(110), and the second is amorphous Si₃N₄ with 4.3 NH₂ and 4.3 NH per nm²"], "method": "Plane-wave PAW DFT, on periodic slabs. Learned potentials quenched any glass and proposed the poses and paths, and r²SCAN+rVV10 refined the lowest, so it gives the structures, bond lengths and charges. The other functionals' energies are single points on those structures, with hybrids only where the slab has a gap. A lower pose or path may exist, and only a few sorts of first reaction were searched. On a layer those were up to three sorts at what is left of the surface, and one attack on the inhibitor.", "known_errors": "Such calculations failed our test of whether they predict a measured selectivity. A kinetic rule, which we fixed beforehand, turned their energies into a call of growth on one surface, on the other, or with no selectivity. It was right for 22 of 50 published cases (44%), where always saying “no selectivity” is right for 25. Of the 25 selective cases it got 6 and had 3 backwards, and it called 9 of the other 25 selective. Where all the functionals agreed it was right for 19 of 38. On 24 further cases it got 11, as does that same guess. This tests the slabs, the energies and that rule together, and says nothing of any one energy's accuracy. The simpler comparisons of rates that are given here weren't tested themselves, and neither they nor the methods' agreement should be read as a forecast of whether or where a film grows. Each surface is one small, ideal patch, which is taken to stay as it is. A rate is that of the most reactive site that was found, however scarce, so a face with few such sites can seem as reactive as one with many. Steps, grain boundaries, dirt, later reactions, the precursor's decomposition in the gas and the growth of nuclei are left out, so a ratio of first steps' rates isn't a film's selectivity. This method's transition states missed our check against measurements: r²SCAN+rVV10 put 18 of 19, mostly of small molecules on silicon and metals, lower against the gas than experiments do, and was off by 0.38 eV on average (76% of their mean size, or 3.7 decades in a rate at 250 °C), and rev-vdW-DF2 by 0.30 eV (59%). A second check judged r²SCAN+rVV10's mean errors by pass marks that we fixed beforehand. Its measurements are mostly of small molecules, and its desorptions mostly of weakly bound ones, near 200 K. The 55 free-energy barriers to desorption from metals were 22% off, mostly too high, which passes, but is no better than guessing one value for all (rev-vdW-DF2 was 30% off, mostly too low, and misses). Without Au and Ag r²SCAN+rVV10's error is 32%, which would miss. The 31 on bare oxides and graphite were 18% off, which passes (rev-vdW-DF2 was 29% off, and misses). The 20 prefactors of desorption were 1.5 decades off, mostly too high, which only just passes, but is no better than guessing one value for all. The 16 free-energy barriers to a first reaction on metals were 26% off, mostly too low, which misses (rev-vdW-DF2 was 26% off, mostly too low, and misses). The 14 free-energy barriers to a layer's decomposition on metals were 51% off, mostly too high, which misses, and is no better than guessing one value for all (rev-vdW-DF2 was 50% off, and misses). The worst was four times too high, in a perfect layer that left its fragments no free site, and 3 more layers gave no value. The 10 chances that a precursor reacts at a collision were 4.2 decades off, too high in 8, which misses, and is no better than guessing one value for all (rev-vdW-DF2 was 4.0 decades off, too high in 8, and misses). About half of those references are our estimates from the dose that saturates a face, whereas the calculation is for its best site. The 12 chances that H₂ or CH₄ reacts at a collision with a metal were 1.6 decades off, too high in 12, which passes (rev-vdW-DF2 was 1.0 decades off, too high in 10, and passes). The 43 full layers' densities were 27% off, which misses. On metals the outcome was right for 42 of 43 molecules that react on heating, and 18 of 27 that leave whole, which misses. Another 5 of its slowest cases hadn't ended. No rate was checked for a precursor of Mo, Ru or Hf, on a native oxide, or for any precursor on a layer. The Si₃N₄ slab isn't in its lowest form. The values here count from the slab as it was prepared, unless they say otherwise.", "definitions": "Energies are electronic ones, in eV, with no zero-point term. A binding energy, a top and a reaction energy count from the surface and the molecule apart, and are negative where they lie lower. A reaction's top is its highest saddle, or what stands in for one, and its products may lie higher still. Its barrier is that top above the whole molecule's bound state, as it's given. No barrier was searched between that state and the gas or a path's start, so the desorption barrier is taken as the binding's size. A reaction's values are those of the site where its path was followed, and its product may lie lower at another. A table of the fastest reaction's rates takes each method's own fastest at each temperature. But on a layer each reaction's way in from the gas was followed too, and gives the top where it's the harder step. A layer's loss counts from the intact layer, with any co-reactant apart. It's that of one of the better-held molecules, so a weaker one may go sooner, and the last ones later. A method that has no value for it is given r²SCAN+rVV10's in the fates. Those and the uptakes are a freshly dosed layer's, before any co-reactant. A star marks what is bound to the surface, and ·H a molecule or ligand that has taken up a hydrogen.", "rates": {"about": "Rates are by transition-state theory, from each named method's energies on r²SCAN+rVV10's structures, with a value for each temperature. The spread is the range of the methods' logarithms. rev-vdW-DF2 and optB88-vdW are close kin, so their agreement shows little. Gases are ideal, with their translation, rigid rotation, symmetry number and spin. Calculated vibrations are r²SCAN+rVV10's harmonic ones, of the whole molecule and of the surface's light atoms that it engages. A small imaginary one counts as real, and any under 50 cm⁻¹ is raised to that. Estimated vibrations come from a rule of ours, which turns a gas's rigid motions into soft vibrations and is fitted to calculated ones, so their prefactors are only typical ones. On 919 calculated states, most of them outside that fit, it misses the free energy's thermal part by 12% on average (about 13-fold in a rate at 280 °C), and by far more with bulky ligands, so it's shifted to match a like calculated state where there is one. For a bulky precursor that is bonded or reacting on an insulator's layer, that shift instead comes from fits of ours to how tightly its structure is held, made on about 4,000 calculated states. With each face left out in turn, they miss those states' thermal part by 5% on average (about threefold in a rate at 250 °C). They're less sure in the most crowded states, and at a top that is no saddle. On a conductor's layer the same fits are used, and are less sure, since they were made on insulators. They're corrected there by half of their mean miss on the clean face, for that precursor or else for others. Every site is taken to cover 0.2 nm², to match the calculated one, to ignore its neighbours and to trap each molecule that strikes it while it's empty. Desorption follows from that by detailed balance. “At once” marks a constant over kT/h, about 10¹³ s⁻¹, where this theory fails and no spread is given. A reaction's rate is how fast an unreacted site is converted for good, if that were its only reaction. A product can fall back until its by-product leaves, or until a further step uses it up, which is assumed to take a second. Only the time that a site spends unreacted is counted, so a rate can exceed that step's. A layer's group that leaves as a molecule counts as lost only once it's in the gas. An H atom that splits off an arriving molecule on a metal is assumed not to return. The rate includes the wait for a molecule, so it can't exceed the collisions, and methods that all reach that limit may still differ on the barrier. Tunnelling, other conformers and a weakly bound molecule's free gliding are left out, so the spread isn't the whole error. These are single steps on an ideal face, and not rates of growth.", "celsius": [150, 250, 350], "pressures_Pa": {"precursor": 10, "inhibitor": 100, "co-reactant": 100}}, "surfaces": {"W(110)": {"is": "bare W(110)", "work_function_eV": {"r²SCAN+rVV10": 4.99}}, "Si₃N₄": {"is": "amorphous Si₃N₄ with 4.3 NH₂ and 4.3 NH per nm²", "note": "This is one patch of 1.2 nm² of one glass, whose sites differ from each other and from other patches'. Its top has tetrahedra that share an edge, which may be unusually reactive.", "slab's_band_edges_from_the_vacuum_eV": {"r²SCAN+rVV10": {"highest_filled": -4.53, "lowest_empty": -0.76}, "HSE06-D3(BJ)": {"highest_filled": -5.15, "lowest_empty": -0.75}}}}, "precursor_on_the_clean_surfaces": {"W(110)": {"cell": "1.13 nm², 64 atoms before the gas, 3×3 k-points and 540 eV", "doubts": ["Some of these results are doubtful; see the notes after them."], "whole_molecule": {"held_by": "8 bonds between its C and the face's W, 4 bonds between its Mo and the face's W and 4 bonds between its O and the face's W", "shortest_distances_Å": {"its C to the face's W": 2.01, "its Mo to the face's W": 2.74, "its O to the face's W": 2.05}, "its_most_stretched_bond": "Mo–C, by 27%", "bader_charge_of_the_bound_molecule_e": -3.26, "binding_energy_eV": {"r²SCAN+rVV10": -5.52, "rev-vdW-DF2": -4.76, "optB88-vdW": -4.43, "spread": "1.09 eV (20%)"}, "vibrations": "calculated", "desorption": {"log10_prefactor_per_second_at_250_C": 19.9, "log10_rate_constant_per_second": {"r²SCAN+rVV10": [-46.4, -33.7, -25.1], "rev-vdW-DF2": [-37.3, -26.3, -18.9], "optB88-vdW": [-33.3, -23.1, -16.2], "spread": [13.1, 10.6, 8.9]}}}, "fastest_reaction_by_r²SCAN+rVV10_at_250_C": {"equation": "Mo(CO)₆ → Mo(CO)₅* + CO*", "doubts": ["Some of these results are doubtful; see the notes after them."], "sort": "scission of its Mo–CO bond", "lengths_at_its_top_Å": {"Mo–C, parting": 2.58}, "bader_charge_of_the_gas's_atoms_at_its_end_e": -3.26, "barrier_eV": "Its top lies below the bound state that is given.", "top_eV": {"r²SCAN+rVV10": -5.6, "rev-vdW-DF2": -4.84, "optB88-vdW": -4.5, "spread": "1.10 eV (20%)"}, "reaction_energy_eV": {"r²SCAN+rVV10": -6.22, "rev-vdW-DF2": -5.41, "optB88-vdW": -5.06, "spread": "1.16 eV (19%)"}, "vibrations": "calculated and estimated", "notes_on_the_results": {"doubts": ["A constrained structure stands in for its transition state, so its rate is rough.", "Its reaction energy is that of a lower form of the product, to which no way was calculated."]}}, "log10_rate_of_the_fastest_reaction_per_site_per_second": {"r²SCAN+rVV10": [4.2, 4.2, 4.1], "rev-vdW-DF2": [4.2, 4.1, 4.1], "optB88-vdW": [4.2, 4.1, 4.1], "spread": [0.0, 0.1, 0.0]}, "notes_on_the_results": {"doubts": ["The bound molecule has a bond far longer than in the gas (Mo–C, by 27%), so it's only loosely called whole."]}}, "Si₃N₄": {"cell": "1.16 nm², 105 atoms before the gas, 1×1 k-points and 540 eV", "whole_molecule": {"held_by": "1 hydrogen bond between its O and the face's H", "shortest_distances_Å": {"its O to the face's H": 2.25}, "bader_charge_of_the_bound_molecule_e": -0.04, "binding_energy_eV": {"r²SCAN+rVV10": -0.55, "rev-vdW-DF2": -0.41, "optB88-vdW": -0.62, "HSE06-D3(BJ)": -0.67, "ωB97M-V": -0.6, "spread": "0.26 eV (47%)"}, "vibrations": "calculated", "desorption": {"log10_prefactor_per_second_at_250_C": 16.8, "log10_rate_constant_per_second": {"r²SCAN+rVV10": [11.6, 12.6, "at once"], "rev-vdW-DF2": ["at once", "at once", "at once"], "optB88-vdW": [10.7, 11.9, 12.7], "HSE06-D3(BJ)": [10.1, 11.4, 12.3], "ωB97M-V": [10.9, 12.1, 12.8]}}}, "fastest_reaction_by_r²SCAN+rVV10_at_250_C": {"equation": "Mo(CO)₆ → Mo(CO)₅* + CO", "sort": "loss of its CO to the gas", "lengths_at_its_top_Å": {"Mo–C, parting": 2.66, "Mo–N, forming": 2.89}, "barrier_eV": {"r²SCAN+rVV10": 1.09, "rev-vdW-DF2": 1.07, "optB88-vdW": 1.05, "HSE06-D3(BJ)": 1.16, "ωB97M-V": 1.17, "spread": "0.12 eV (11%)"}, "top_eV": {"r²SCAN+rVV10": 0.54, "rev-vdW-DF2": 0.66, "optB88-vdW": 0.43, "HSE06-D3(BJ)": 0.49, "ωB97M-V": 0.57, "spread": "0.23 eV (43%)"}, "reaction_energy_with_the_by_product_in_the_gas_eV": {"r²SCAN+rVV10": -0.04, "rev-vdW-DF2": 0.04, "optB88-vdW": -0.15, "HSE06-D3(BJ)": -0.2, "ωB97M-V": -0.19, "spread": "0.24 eV"}, "desorption_barrier_of_the_by_product_eV": {"r²SCAN+rVV10": 0.32, "rev-vdW-DF2": 0.29, "optB88-vdW": 0.37, "HSE06-D3(BJ)": 0.35, "ωB97M-V": 0.32, "spread": "0.08 eV (25%)"}, "vibrations": "calculated", "log10_prefactor_per_second_at_250_C": 12.6}, "log10_rate_of_the_fastest_reaction_per_site_per_second": {"r²SCAN+rVV10": [-7.6, -6.2, -5.2], "rev-vdW-DF2": [-9.0, -7.4, -6.2], "optB88-vdW": [-6.2, -5.1, -4.3], "HSE06-D3(BJ)": [-6.9, -5.7, -4.8], "ωB97M-V": [-7.9, -6.4, -5.4], "spread": [2.8, 2.3, 1.9]}, "other_reactions": [{"equation": "Mo(CO)₆ → MoC₆O₆(NH₂)*, with what it took from the face in brackets", "doubts": ["Some of these results are doubtful; see the notes after them."], "r²SCAN+rVV10": {"reaction_energy_eV": -0.6}, "notes_on_the_results": {"doubts": ["Its reaction energy is that of a lower form of the product, to which no way was calculated."]}}]}}, "inhibitor_on_the_clean_surfaces": {"W(110)": {"cell": "1.13 nm², 64 atoms before the gas, 3×3 k-points and 510 eV", "whole_molecule": {"held_by": "7 bonds between its C and the face's W and 2 bonds between its N and the face's W", "shortest_distances_Å": {"its C to the face's W": 2.11, "its N to the face's W": 2.1}, "its_most_stretched_bond": "C–C, by 8%", "bader_charge_of_the_bound_molecule_e": -1.21, "binding_energy_eV": {"r²SCAN+rVV10": -4.1, "rev-vdW-DF2": -3.63, "optB88-vdW": -3.43, "spread": "0.67 eV (16%)"}, "vibrations": "calculated", "desorption": {"log10_prefactor_per_second_at_250_C": 19.4, "log10_rate_constant_per_second": {"r²SCAN+rVV10": [-29.2, -19.9, -13.6], "rev-vdW-DF2": [-23.5, -15.3, -9.8], "optB88-vdW": [-21.2, -13.4, -8.2], "spread": [8.0, 6.5, 5.4]}}}, "fastest_reaction_by_r²SCAN+rVV10_at_250_C": {"equation": "IMe → C₅H₇N₂* + H*, by C–H scission", "doubts": ["Some of these results are doubtful; see the notes after them."], "sort": "scission of one of its C–H bonds", "lengths_at_its_top_Å": {"C–H, parting": 1.48}, "bader_charge_of_the_gas's_atoms_at_its_end_e": -2.01, "barrier_eV": {"r²SCAN+rVV10": 1.07, "rev-vdW-DF2": 1.02, "optB88-vdW": 1.1, "spread": "0.08 eV (7%)"}, "top_eV": {"r²SCAN+rVV10": -3.04, "rev-vdW-DF2": -2.61, "optB88-vdW": -2.34, "spread": "0.70 eV (23%)"}, "reaction_energy_eV": {"r²SCAN+rVV10": -4.5, "rev-vdW-DF2": -3.88, "optB88-vdW": -3.58, "spread": "0.92 eV (20%)"}, "vibrations": "calculated", "log10_prefactor_per_second_at_250_C": 12.6, "notes_on_the_results": {"doubts": ["Its reaction energy is that of a lower form of the product, to which no way was calculated."]}}, "log10_rate_of_the_fastest_reaction_per_site_per_second": {"r²SCAN+rVV10": [1.8, 3.9, 5.0], "rev-vdW-DF2": [2.4, 4.3, 5.2], "optB88-vdW": [1.5, 3.6, 4.9], "spread": [0.9, 0.7, 0.3]}}, "Si₃N₄": {"cell": "1.16 nm², 105 atoms before the gas, 1×1 k-points and 510 eV", "whole_molecule": {"held_by": "2 hydrogen bonds between its C and the face's H", "shortest_distances_Å": {"its C to the face's H": 2.24}, "bader_charge_of_the_bound_molecule_e": 0.03, "binding_energy_eV": {"r²SCAN+rVV10": -0.96, "rev-vdW-DF2": -0.89, "optB88-vdW": -1.07, "HSE06-D3(BJ)": -1.02, "ωB97M-V": -1.01, "spread": "0.18 eV (19%)"}, "vibrations": "calculated", "desorption": {"log10_prefactor_per_second_at_250_C": 16.3, "log10_rate_constant_per_second": {"r²SCAN+rVV10": [6.3, 8.3, 9.5], "rev-vdW-DF2": [7.1, 8.9, 10.1], "optB88-vdW": [4.9, 7.1, 8.6], "HSE06-D3(BJ)": [5.6, 7.7, 9.0], "ωB97M-V": [5.6, 7.7, 9.1], "spread": [2.2, 1.8, 1.5]}}}, "fastest_reaction_by_r²SCAN+rVV10_at_250_C": {"equation": "N–H* + IMe → N* and (IMe·H)*", "doubts": ["Some of these results are doubtful; see the notes after them."], "sort": "protonation of its carbene by the face's N–H", "lengths_at_its_top_Å": {"N–H, parting": 1.42, "H–C, forming": 1.3}, "bader_charge_of_the_gas's_atoms_at_its_end_e": 0.49, "barrier_eV": {"r²SCAN+rVV10": 0.46, "rev-vdW-DF2": 0.42, "optB88-vdW": 0.46, "HSE06-D3(BJ)": 0.48, "ωB97M-V": 0.63, "spread": "0.21 eV (46%)"}, "top_eV": {"r²SCAN+rVV10": -0.5, "rev-vdW-DF2": -0.48, "optB88-vdW": -0.61, "HSE06-D3(BJ)": -0.54, "ωB97M-V": -0.38, "spread": "0.23 eV (46%)"}, "reaction_energy_eV": {"r²SCAN+rVV10": -0.59, "rev-vdW-DF2": -0.55, "optB88-vdW": -0.71, "HSE06-D3(BJ)": -0.63, "ωB97M-V": -0.56, "spread": "0.16 eV (27%)"}, "vibrations": "calculated", "log10_prefactor_per_second_at_250_C": 11.3, "notes_on_the_results": {"doubts": ["By r²SCAN+rVV10 at 250 °C its product mostly falls back, so its rate rests on the assumed further step, and would be higher if that is quicker."]}}, "log10_rate_of_the_fastest_reaction_per_site_per_second": {"r²SCAN+rVV10": [-6.9, -8.0, -8.7], "rev-vdW-DF2": [-7.3, -8.3, -9.0], "optB88-vdW": [-6.1, -6.9, -7.8], "HSE06-D3(BJ)": [-6.6, -7.6, -8.4], "ωB97M-V": [-7.4, -8.3, -9.0], "spread": [1.3, 1.4, 1.2]}}}, "inhibitor_layers": {"W(110)": {"form": "a layer of C₅H₇N₂ from IMe, held by C–W bonds (IMe → C₅H₇N₂* + ½ H₂)", "molecules_in_the_cell": 5, "molecules_per_nm2": 3.4, "height_Å": 5.3, "bonds_to_the_face": {"C–W": {"for_each_molecule": 2.8, "mean_Å": 2.29}}, "share_of_the_face_hidden_from_above": 0.92, "widest_opening_from_above_Å": 1.5, "widest_opening_with_one_missing_Å": 4.3, "energy_of_adding_the_first_eV": {"r²SCAN+rVV10": -3.41, "rev-vdW-DF2": -3.02, "optB88-vdW": -2.8, "spread": "0.61 eV (18%)"}, "loss_by_H₂": {"equation": "C₅H₇N₂* + H₂ → IMe + H*", "doubts": ["Some of these results are doubtful; see the notes after them."], "top_eV": {"r²SCAN+rVV10": 0.31, "rev-vdW-DF2": 0.36, "optB88-vdW": 0.4, "spread": "0.09 eV (29%)"}, "note": "In r²SCAN+rVV10 its top is crossed far faster than this, and the rate is set by the escape of what leaves.", "reaction_energy_with_the_by_product_adsorbed_eV": {"r²SCAN+rVV10": -0.36, "rev-vdW-DF2": -0.27, "optB88-vdW": -0.3, "spread": "0.09 eV (25%)"}, "vibrations": "calculated", "notes_on_the_results": {"doubts": ["Its path passes through a minimum at -1.01 eV in r²SCAN+rVV10, and its rate includes the wait there, with another state's vibrations standing in for that minimum's.", "Its saddle is very loose, or another motion's.", "The layer is crowded, in that its weakest molecule gains 1.5 eV less than a lone one in r²SCAN+rVV10. Any one molecule's loss can relieve that, so a fast loss may only thin the layer."]}}}, "Si₃N₄": {"no_layer": "No layer was built, since by r²SCAN+rVV10 the whole molecule leaves within a second even at 100 °C, and no reaction that was found would leave a lasting product within an hour at 1 kPa and up to 400 °C."}}, "precursor_on_a_full_layer": {"W(110)": {"cell": "1.48 nm², with 154 atoms in the slab and its layer, 2×2 k-points and a cutoff of 540 eV", "whole_molecule": {"held_by": "no bond or hydrogen bond, going by distances", "shortest_distances_Å": {"its O to an inhibitor's H": 2.38}, "height_of_its_Mo_above_the_undisturbed_layer's_highest_heavy_atom_Å": 2.3, "bader_charge_of_the_bound_molecule_e": -0.29, "binding_energy_eV": {"r²SCAN+rVV10": -0.55, "rev-vdW-DF2": -0.45, "optB88-vdW": -0.69, "spread": "0.24 eV (44%)"}, "vibrations": "estimated", "desorption": {"log10_prefactor_per_second_at_250_C": 16.4, "log10_rate_constant_per_second": {"r²SCAN+rVV10": [11.2, 12.2, 12.9], "rev-vdW-DF2": [12.4, "at once", "at once"], "optB88-vdW": [9.5, 10.9, 11.7], "spread": [2.9, null, null]}}}, "fastest_reaction_by_r²SCAN+rVV10_at_250_C": {"doubts": ["Some of these results are doubtful; see the notes after them."], "sort": "scission of its Mo–CO bond", "barrier_eV": {"r²SCAN+rVV10": 0.11, "rev-vdW-DF2": 0.04, "optB88-vdW": 0.13, "spread": "0.09 eV (82%)"}, "vibrations": "estimated", "log10_prefactor_per_second_at_250_C": 12.1, "notes_on_the_results": {"doubts": ["A constrained structure stands in for its transition state, so its rate is rough.", "Its top is a structure with the whole precursor held where its way in between the inhibitors was hardest in the learned potential. That top, and so the barrier, are those of getting in between the inhibitors, and not of the change in bonds.", "Other bonds changed too, or an inhibitor was pushed up, and the energies include that."]}}, "log10_rate_of_the_fastest_reaction_per_site_per_second": {"r²SCAN+rVV10": [3.2, 2.5, 2.0], "rev-vdW-DF2": [2.8, 2.1, 1.7], "optB88-vdW": [4.1, 3.5, 3.0], "spread": [1.3, 1.4, 1.3]}}}, "precursor_on_a_layer_with_one_molecule_missing": {"W(110)": {"cell": "1.48 nm², with 140 atoms in the slab and its layer, 2×2 k-points and a cutoff of 540 eV", "doubts": ["Some of these results are doubtful; see the notes after them."], "whole_molecule": {"held_by": "bonding of its C to the face's W, bonding of its O to the face's W and bonding of its Mo to the face's W", "shortest_distances_Å": {"its C to the face's W": 1.97}, "height_of_its_Mo_above_the_undisturbed_layer's_highest_heavy_atom_Å": -1.7, "bader_charge_of_the_bound_molecule_e": -4.07, "binding_energy_eV": {"r²SCAN+rVV10": -4.54, "rev-vdW-DF2": -3.78, "optB88-vdW": -3.54, "spread": "1.00 eV (22%)"}, "vibrations": "estimated", "desorption": {"log10_prefactor_per_second_at_250_C": 21.1, "log10_rate_constant_per_second": {"r²SCAN+rVV10": [-32.3, -22.1, -15.2], "rev-vdW-DF2": [-23.2, -14.7, -9.0], "optB88-vdW": [-20.4, -12.5, -7.1], "spread": [11.9, 9.6, 8.1]}}}, "reactions": "No further reaction was searched, since in the learned potential the precursor reacts freely with the face itself. The products of scission of its Mo–CO bond didn't keep their bonds as DFT relaxed them.", "notes_on_the_results": {"doubts": ["It counts as whole here, but has taken so much charge from the surface that it has all but reacted."]}}}, "comparison": {"about": "These are calculated steps on ideal slabs, and no forecast of whether or where a film grows, even where the methods agree. A rule that we built on such steps called 22 of 50 published cases of selective deposition rightly (44%), where always saying “no selectivity” gets 25. What follows comes from the same states as the rates above. The precursor's uptake is how often an empty site gains it for at least a second. Where the bound molecule stays that long, every collision is assumed to count, less any that a calculated saddle before that state turns back. Otherwise it's the collisions times the chance of its likeliest reaction that leaves its central atom there. It has a range where a product can fall back or carry that atom off, or where the whole molecule, if it ignored its neighbours, would fill most sites but leaves within a second, as the further step that uses that state up takes a second or no time. Where r²SCAN+rVV10 has a by-product leave within that second, its calculated exit is the further step, and gives no range. By our own criterion the inhibitor stays where a lone molecule takes the layer's form within 100 s at 100 Pa, and then can't return to the gas within a second. A form that loses an H to a metal, or an acidic one to a bare metallic nitride's N or a metal's adsorbed O (whose hop to the metal is assumed), stays instead unless it's over 0.2 eV uphill in free energy, with that H adsorbed or gone as H₂ at 0.1 Pa, and always where we lack the H's energy. The layer is then taken to be complete, unless heat removes one of its molecules, or takes one over the top of a scission on a metal (other than a β hydrogen's), within a second, which may only thin it, and the precursor then has no rate. Nor has it where a form that wouldn't last crosses such a top, or loses one of two fragments other than H, sooner than it returns to the gas. Otherwise, where no form stays the surface is taken to be clean, though a few molecules may still break there, and where only another form does, whose layer wasn't calculated, the precursor has no rate. A layer is full by our own cut-off on what a further molecule gains, and a missing molecule's site is as it was before the inhibitor came. Further bonds, cross-links and reactions of a molecule's leftover ligands are left out, and only a few sorts of loss were searched. A form that has given off a by-product is assumed not to return, though on a hydroxylated oxide it might, by taking a neighbouring OH's proton.", "the_inhibitor's_fate": {"W(110)": {"note": "These leave out its decomposition, which has no calculated rate.", "r²SCAN+rVV10": ["stays unless it decomposes", "stays unless it decomposes", "stays unless it decomposes"], "rev-vdW-DF2": ["stays unless it decomposes", "stays unless it decomposes", "stays unless it decomposes"], "optB88-vdW": ["stays unless it decomposes", "stays unless it decomposes", "stays unless it decomposes"]}, "Si₃N₄": {"r²SCAN+rVV10": ["doesn't stay", "doesn't stay", "doesn't stay"], "rev-vdW-DF2": ["doesn't stay", "doesn't stay", "doesn't stay"], "optB88-vdW": ["doesn't stay", "doesn't stay", "doesn't stay"], "HSE06-D3(BJ)": ["doesn't stay", "doesn't stay", "doesn't stay"], "ωB97M-V": ["doesn't stay", "doesn't stay", "doesn't stay"]}}, "log10_of_the_precursor's_uptake_on_W(110)_over_that_on_Si₃N₄": {"without the inhibitor": {"r²SCAN+rVV10": [11.8, 10.3, 9.3], "rev-vdW-DF2": [13.2, 11.5, 10.3], "optB88-vdW": [10.4, 9.2, 8.4], "spread": [2.8, 2.3, 1.9]}}, "at_250_C": {"the inhibitor": "By r²SCAN+rVV10, on W(110) the inhibitor stays unless it decomposes, and on Si₃N₄ it doesn't stay. On W(110) one more molecule would still lower the free energy, by about 0.5 eV, so a real layer may be denser, and may block better. On W(110) no rate is given for the layer's loss by heat.", "without the inhibitor": "By r²SCAN+rVV10, on W(110) the precursor binds by 5.5 eV and stays, and is assumed to be taken up at every collision, which is an upper limit, as any barrier on its way in is left out. On W(110) its bound state already has a bond far longer than in the gas, and so is partly reacted. On Si₃N₄ the precursor is taken up by reacting (Mo(CO)₆ → Mo(CO)₅* + CO), at about 10^-6 s⁻¹. Its calculated uptake is at least tenfold faster on W(110) by all 3 methods."}}, "run_times": {"about": "Measured hours of all the calculations that this pair draws on, most of which other records share. A card is a GPU.", "programs": ["dft", "dft", "PET-MAD-S 1.6.0", "simple-dftd3 1.7"], "r²SCAN+rVV10": {"core_hours": 1268.83}, "rev-vdW-DF2": {"core_hours": 141.87}, "optB88-vdW": {"core_hours": 176.27}, "HSE06-D3(BJ)": {"core_hours": 0.14, "card_hours": 0.06}, "ωB97M-V": {"core_hours": 0.33, "card_hours": 0.11}, "searches, and other runs": {"core_hours": 350.35, "card_hours": 0.15}}}